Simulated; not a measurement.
{"formula": "Sc4Mg3Pt", "space_group": "P4/mmm", "property": "altermagnetism and spin splitting", "method": {"name": "r²SCAN", "program": "dft", "known_error": "Its classing of a given order agreed with a second analysis for all 137 antiferromagnets in our tests, so it is as sure as the calculated order and structure."}, "notes": ["The values leave out spin–orbit coupling."], "caution": "The crystal's structure or ground state is in some doubt; see the notes after the results.", "structure": {"cell": {"a": 3.446, "c": 14.575}, "sites": [["Sc", "2g", 0, 0, 0.1337], ["Sc", "2g", 0, 0, 0.397], ["Mg", "1c", 0.5, 0.5, 0], ["Mg", "2h", 0.5, 0.5, 0.263], ["Pt", "1d", 0.5, 0.5, 0.5]], "relaxed_in": "r²SCAN", "starting_structure": "a calculated one from the Alexandria database"}, "values": {"is_altermagnet": false, "largest_spin_moment_within_a_sphere_μB": 0.25}, "ground_state": {"method": "r²SCAN", "program": "dft", "energy_above_hull_meV_per_atom": 45, "magnetic_order": "antiferromagnetic", "kind_of_order_is_decided_in_this_method": false}, "notes_on_the_results": {"notes": ["In the calculated order, spins are parallel out to 3.45 Å, and opposed in all of the Sc1–Sc1 pairs at 3.90 Å and in none at 4.87 Å. An element's sites are numbered as they come in the structure. The real crystal's pattern can be another.", "It isn't an altermagnet, since an inversion takes one spin's atoms to the other's, which makes the two spins' bands the same at every k-point. None of the orders that were searched is one.", "The remaining notes are on the crystal's structure and ground state.", "The magnetic order is undecided, since the lowest states are too close to rank with confidence. DFT often gives a metal weak moments that the real one lacks, so this one's may not be real."]}}